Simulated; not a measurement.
{"formula": "Ti6GaSb", "space_group": "Pm-3", "property": "electric field gradients and quadrupole couplings", "method": {"name": "r²SCAN", "program": "dft", "known_error": "In our tests on 74 crystals, none a known magnet or with a U, 83 quadrupole couplings lay typically 10% from the measured ones, but small ones can be far off, and in four salts with nearly degenerate d orbitals Fe's Mössbauer splittings were mostly 1.6 to 3 times too large."}, "notes": ["The gradients are for atoms at rest. Vzz is the tensor's principal value of largest size. A coupling is the size of eQVzz/h, for the isotope's tabulated quadrupole moment Q (Stone, IAEA, INDC(NDS)-0833, 2021).", "Spin–orbit coupling is left out, which can move the gradients at and beside Sb. In our tests it moved some heavy elements' by next to nothing, and Bi's in Bi₂Se₃ by over half.", "The remaining notes are on the crystal's structure and ground state.", "r²SCAN can give a metal moments that are too large, or that the real one lacks, and can choose the wrong order."], "caution": "Some of these results are doubtful; see the notes after them.", "structure": {"cell": {"a": 5.147}, "sites": [["Ti", "6f", 0.2444, 0, 0.5], ["Ga", "1a", 0, 0, 0], ["Sb", "1b", 0.5, 0.5, 0.5]], "relaxed_in": "r²SCAN", "starting_structure": "a calculated one from the Open Quantum Materials Database"}, "values": {"sites": {"Ti": {"Vzz_1e21_V_per_m2": 3.42, "asymmetry": 0.74, "Vzz_axis": "along ⟨100⟩ (towards a neighbouring Ti)", "isotope": "49Ti", "quadrupole_coupling_size_MHz": 20.5, "highest_NQR_line_MHz": 4.13}, "Ga": {"Vzz_1e21_V_per_m2": 0.21, "asymmetry": 0.13, "isotope": "69Ga", "quadrupole_coupling_size_MHz": 0.862, "highest_NQR_line_MHz": 0.432}, "Sb": {"Vzz_1e21_V_per_m2": -0.32, "asymmetry": 0.03, "isotope": "121Sb", "quadrupole_coupling_size_MHz": 4.15, "highest_NQR_line_MHz": 1.24}}}, "ground_state": {"method": "r²SCAN", "program": "dft", "energy_above_hull_meV_per_atom": 18, "magnetic_order": "antiferromagnetic"}, "notes_on_the_results": {"notes": ["At Ga and Sb, a coarser mesh of k-points may change the gradient by up to a quarter, or by 0.04 × 10²¹ V/m² where it is small.", "The gradients are those of the magnetic state, whose order, uneven filling of the orbitals or slight distortion can give a site a gradient or an asymmetry that the structure's symmetry forbids. Where it makes a site's atoms differ, the largest is given. Vzz runs from +1.70 to +3.42 at Ti. An NQR line leaves out the hyperfine field of that order, which would split it.", "The remaining notes are on the crystal's structure and ground state.", "In its magnetic order, a distortion strains the crystal by up to 0.4%, which is averaged out in the structure that is given."]}, "run_times": {"this_property": ["r²SCAN single point with electric field gradients, 2 runs (16 atoms, spin-polarised): 38 s (320 k-points) and 82 s (700 k-points) on 16 vCPUs (AMD EPYC)."]}}